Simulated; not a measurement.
{"formula": "FeNi2Cu", "space_group": "R-3m", "property": "altermagnetism and spin splitting", "method": {"name": "r²SCAN", "program": "dft", "known_error": "Its classing of a given order agreed with a second analysis for all 137 antiferromagnets in our tests, so it is as sure as the calculated order and structure."}, "notes": ["The remaining notes are on the crystal's structure and ground state.", "r²SCAN puts the magnetic metals Cr, Fe and Co too low in energy beside many of their compounds, so one that has been made can seem unstable, most of all where that element is among its competing phases.", "r²SCAN can give a metal moments that are too large, or that the real one lacks, and can choose the wrong order."], "caution": "The crystal's structure or ground state is in some doubt; see the notes after the results.", "values": {"is_altermagnet": false, "largest_spin_moment_within_a_sphere_μB": 2.92}, "structure": {"cell": {"a": 2.501, "c": 24.53}, "sites": [["Fe", "3a", 0, 0, 0], ["Ni", "6c", 0, 0, 0.251], ["Cu", "3b", 0, 0, 0.5]], "relaxed_in": "r²SCAN", "starting_structure": "a calculated one from the Alexandria database"}, "ground_state": {"method": "r²SCAN", "program": "dft", "energy_above_hull_meV_per_atom": 92, "magnetic_order": "antiferromagnetic", "kind_of_order_is_decided_in_this_method": false}, "notes_on_the_results": {"notes": ["In the calculated order, spins are parallel out to 4.33 Å, and opposed in all of the Ni–Ni pairs at 4.38 Å and in none at 4.97 Å. The real crystal's pattern can be another.", "It isn't an altermagnet, since a translation takes one spin's atoms to the other's, which makes the two spins' bands the same at every k-point. None of the orders that were searched is one.", "The remaining notes are on the crystal's structure and ground state.", "The magnetic order is undecided, since the lowest states are too close to rank with confidence."]}}